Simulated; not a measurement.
{"formula": "ErIrGe2", "space_group": "Immm", "property": "Bader charges", "method": {"name": "r²SCAN, with Bader's analysis of the density", "program": "our DFT code", "known_error": "In our tests on ten compounds of lanthanides with 4f in the core, our DFT code's charge on the lanthanide was 0.03 to 0.08 e higher than VASP's, and no other element's differed by more."}, "notes": ["Sites are numbered by element in the order of the structure's list, and are given only where an element's atoms differ by 0.05 e or more.", "A Bader charge is not an oxidation state: in a salt it's usually smaller, and in an alloy it also counts how the atoms share the space.", "Our own script averages the atoms' charges, and gives any maximum of the density on a bond between two like atoms of a non-metal or metalloid to those atoms.", "Electrons between the atoms, as in an electride, count as an atom's unless the density has a maximum there.", "The values leave out spin–orbit coupling.", "The remaining notes are on the crystal's structure and ground state.", "Er is calculated as trivalent, with its 4f electrons held in the core, so their moment and levels are left out. Its PAW file is pslibrary's, regenerated with an added f projector that was set by agreement with VASP.", "The ground state's values with spin–orbit coupling are our DFT code's without it, plus the changes that VASP finds in r²SCAN, since our DFT code can't add it with our PAW files that hold 4f electrons in the core."], "structure": {"cell": {"a": 4.221, "b": 8.801, "c": 16.029}, "sites": [["Er", "4g", 0, 0.2394, 0], ["Er", "4i", 0, 0, 0.2052], ["Ir", "8l", 0, 0.249, 0.3552], ["Ge", "4i", 0, 0, 0.423], ["Ge", "4j", 0.5, 0, 0.0763], ["Ge", "8l", 0, 0.3467, 0.2019]], "relaxed_in": "r²SCAN", "starting_structure": "a measured one from the Crystallography Open Database"}, "values": {"mean_charges_e": {"Er": 1.68, "Ir": -1.41, "Ge": -0.14}, "charges_of_unlike_sites_e": {"Er1": 1.74, "Er2": 1.63, "Ge1": -0.1, "Ge2": -0.56, "Ge3": 0.06}, "mean_basin_volumes_Å3": {"Er": 15.6, "Ir": 22.7, "Ge": 18.1}}, "ground_state": {"method": "r²SCAN", "program": "our DFT code", "energy_above_hull_meV_per_atom": 0, "magnetic_order_without_4f_moments": "none"}, "run_times": {"this_property": ["Our DFT code, r²SCAN single point with Bader charges (16 atoms, 288 k-points): 26 s on 16 vCPUs (AMD EPYC)."]}}